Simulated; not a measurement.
{"formula": "PrCu3Fe4O12", "space_group": "Im-3", "property": "orbital make-up of the electronic states", "method": {"name": "r²SCAN+U (U = 3 eV on Cu and 2.5 eV on Fe), with Löwdin's projections of the states", "program": "our DFT code", "known_error": "In our tests on eleven compounds of Cr to Ni, VASP's U, which acts on other orbitals than our DFT code's, gave the d states 1 to 9 points more of the valence edge, in one made the lowest empty state another band's, and moved the d states' centre up by up to 0.4 eV and the anion's p down by up to 0.6 in the five where those were compared, while another choice of orbitals often changes a share by 10 to 60% of itself."}, "notes": ["Our DFT code projects the states on free atoms' orbitals, made orthogonal by Löwdin's method, and our own script averages over energy, so counts and shares are approximate.", "A shell's centre is the mean energy of the middle 80% of its filled states, over all its element's atoms, and its marks are the means around their 10% and 90% points. Its count includes its share of the bonds, so a formally empty shell has one too.", "What a shell has below the lowest energy that is counted, as in the 2s bands of N, O and F, is left out, so its count can be short.", "Energies are from the valence-band top, and states are counted down to −12 eV. A shell may have gaps between its marks, so its centre is a mean and needn't be a level. Weight in a distant band can pull a mark far out, and the centre too.", "The U lowers the filled states of the shell that it acts on and raises the empty ones, so these figures depend on its size.", "The shares of the highest filled and the lowest empty state are means over any states that are degenerate with them. Those within 0.3 eV can differ, since a flatter band nearby can outweigh that state.", "The rest of the states lies in shells that aren't named, such as most elements' outer s, or in no orbital, as between the atoms. Most metals' empty p shells aren't projected on, so their neighbours' counts and shares take in part of that weight.", "The d shell of Pr is wide enough to take in part of the neighbours' states, so its weight in the filled states can be too high.", "The remaining notes are on the crystal's structure and ground state.", "The measured crystal that matches it was made under high pressure, and may be only metastable at normal pressure.", "Pr is calculated as trivalent, with its 4f electrons held in the core, so their moment and levels are left out. Its PAW file is pslibrary's, regenerated with an added f projector that was set by agreement with VASP.", "Pr's filled 4f level can really lie above the anions' bands, and narrow the gap greatly.", "In our tests on oxides, the gap in r²SCAN with a U missed measured ones by 0.5 eV on average, and was about as often too wide as too narrow.", "r²SCAN+U can choose the wrong magnetic order, or give one to a crystal that really has none."], "caution": "The crystal's structure or ground state is in some doubt; see the notes after the results.", "structure": {"cell": {"a": 7.415}, "sites": [["Pr", "2a", 0, 0, 0], ["Cu", "6b", 0, 0.5, 0.5], ["Fe", "8c", 0.25, 0.25, 0.25], ["O", "24g", 0, 0.1672, 0.3112]], "relaxed_in": "r²SCAN+U (U = 3 eV on Cu and 2.5 eV on Fe)", "starting_structure": "a measured one from the Crystallography Open Database"}, "values": {"filled_shells": {"Pr 5d": {"electrons_per_atom": 1.2, "centre_eV": -3.13, "lower_mark_eV": -6.1, "upper_mark_eV": -1.0}, "Cu 3d": {"electrons_per_atom": 9.1, "centre_eV": -3.9, "lower_mark_eV": -5.6, "upper_mark_eV": -1.9}, "Fe 3d": {"electrons_per_atom": 5.6, "centre_eV": -5.52, "lower_mark_eV": -6.8, "upper_mark_eV": -1.5}, "O 2p": {"electrons_per_atom": 5.0, "centre_eV": -2.89, "lower_mark_eV": -5.9, "upper_mark_eV": -0.6}}, "shares_within_0.3_eV_of_the_valence_band_top_percent": {"O 2p": 74, "Fe 3d": 18, "Cu 3d": 4, "the rest": 3}, "shares_within_0.3_eV_of_the_conduction_band_bottom_percent": {"O 2p": 52, "Cu 3d": 33, "Fe 3d": 9, "Pr 5d": 1, "the rest": 4}, "shares_of_the_highest_filled_state_percent": {"O 2p": 77, "Fe 3d": 16, "Cu 3d": 4, "the rest": 3}, "shares_of_the_lowest_empty_state_percent": {"O 2p": 47, "Cu 3d": 36, "Fe 3d": 10, "Pr 5d": 1, "the rest": 5}}, "ground_state": {"method": "r²SCAN+U", "program": "our DFT code", "energy_above_hull_meV_per_atom": 18, "magnetic_order_without_4f_moments": "antiferromagnetic"}, "notes_on_the_results": {"notes": ["The remaining notes are on the crystal's structure and ground state.", "The electrons with a U may settle in several states, and this is the lowest that a search found in this cell."]}, "run_times": {"this_property": ["Our DFT code, r²SCAN+U single point with density of states (40 atoms, 4×4×4 k-mesh, 8×8×8 k-mesh for the density of states, spin-polarised): 67 s on 16 vCPUs (AMD EPYC)."]}}